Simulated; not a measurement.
{"formula": "(NH4)2NbCl6", "space_group": "Fm-3m", "property": "Bader charges", "method": {"name": "r²SCAN+rVV10, with Bader's analysis of the density", "program": "our DFT code", "known_error": "In our tests on over 100 crystals, our DFT code's and VASP's mean charges of an element differed by 0.01 e in the median, and by about 0.3 e at most, in perchlorates, where our DFT code's match a calculation with all the electrons."}, "notes": ["A Bader charge is not an oxidation state: in a salt it's usually smaller, and in an alloy it also counts how the atoms share the space.", "Our own script averages the atoms' charges, and gives any maximum of the density on a bond between two like atoms of a non-metal or metalloid to those atoms.", "The remaining notes are on the crystal's structure and ground state.", "Without a U, the gap in r²SCAN+rVV10 of a compound with moments on an open d shell can be several times too narrow.", "r²SCAN+rVV10 can choose the wrong magnetic order, or give one to a crystal that really has none."], "caution": "The crystal's structure or ground state is in some doubt; see the notes after the results.", "values": {"mean_charges_e": {"N": -1.13, "H": 0.5, "Nb": 2.2, "Cl": -0.65}, "mean_basin_volumes_Å3": {"N": 15.0, "H": 2.9, "Nb": 11.9, "Cl": 29.1}}, "structure": {"cell": {"a": 9.859}, "sites": [["N", "8c", 0.25, 0.25, 0.25], ["H", "32f", 0.3101, 0.3101, 0.3101], ["Nb", "4a", 0, 0, 0], ["Cl", "24e", 0.2453, 0, 0]], "relaxed_in": "r²SCAN+rVV10", "starting_structure": "a calculated one, made by putting other elements into a structure from the Materials Project or the Crystallography Open Database and relaxing it with the learned potential PET-OMat"}, "ground_state": {"method": "r²SCAN+rVV10", "program": "our DFT code", "energy_above_hull_meV_per_atom": 0, "magnetic_order": "ferromagnetic"}, "notes_on_the_results": {"notes": ["The remaining notes are on the crystal's structure and ground state.", "A distortion to a lower symmetry strains the crystal by up to 1.1% and shifts atoms by up to 0.03 Å, which is averaged out in the structure that is given."]}, "run_times": {"this_property": ["Our DFT code, r²SCAN+rVV10 single point with Bader charges (17 atoms, 196 k-points, spin-polarised): 18 s on 16 vCPUs (Intel Xeon)."]}}